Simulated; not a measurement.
{"title": "C₂H₄(g) → C₂H₄*, at an atom of a step's edge and the lower terrace's nearest (bare C and bare Si) on otherwise H-covered 4H-SiC(0001) with bilayer steps", "sort": "addition to dangling bonds", "process": "epitaxy on 4H-SiC from the vapour, or its doping, pretreatment or contamination", "equation": "C₂H₄(g) → C₂H₄*", "surface": "H-covered 4H-SiC(0001) with bilayer steps: the face that ends in Si, with a strip of the top bilayer, four zigzag chains wide, that runs along ⟨11-20⟩ and repeats every eight. The slab is two atomic layers thinner between the strips. The site is at the edge that ends in atoms with one dangling bond each. At the other edge, a top atom of Si is bonded to the lower terrace, and one of C bears two H. The terraces are far narrower than an off-axis wafer's, and only one of the polytype's two sorts of bilayer is on top. Each dangling bond bears H, except at the reacting site. The site is an atom of a step's edge and the lower terrace's nearest (C and Si), which are bare. What it costs to uncover a site isn't counted. In the equation, * marks a group on the surface.", "molecules": ["ethylene"], "series": [{"series": "addition to dangling bonds, as the reaction changes (crystal: 4H-SiC; face: (0001) with bilayer steps; cover of the other sites: H; at an atom of a step's edge and the lower terrace's nearest (bare C and bare Si))", "what_changes": "the reaction", "here": "C₂H₄(g) → C₂H₄*"}, {"series": "addition to dangling bonds, as the site changes (reaction: C₂H₄(g) → C₂H₄*; crystal: 4H-SiC; face: (0001) with bilayer steps; cover of the other sites: H)", "what_changes": "the site", "here": "at an atom of a step's edge and the lower terrace's nearest (bare C and bare Si)"}, {"series": "addition to dangling bonds, as the face changes (reaction: C₂H₄(g) → C₂H₄*; crystal: 4H-SiC; cover of the other sites: H; site: an atom of a step's edge and the lower terrace's nearest)", "what_changes": "the face", "here": "(0001) with bilayer steps, at an atom of a step's edge and the lower terrace's nearest (bare C and bare Si)"}], "method": {"slab": "The slab has 6 atomic layers, and was built at the bulk's r²SCAN+rVV10 lattice constants. Its lowest two layers are held, as is the underside's ending of H. The top's reconstruction and cover were chosen, and weren't tested against others. For this record DFT relaxed all but the 96 held atoms of the slab's 222 (Si₈₀C₈₀H₆₂), in a periodic cell of 12.30 by 21.30 Å at 90° (2.62 nm²) that is 22.5 Å high.", "dft": "Plane-wave PAW DFT in our DFT code, with a cutoff of 510 eV (around which the plane waves fade out), the single k-point (0.25, 0.25), Gaussian smearing of 0.02 eV and a dipole correction. Each gas is one molecule in a box, at the same cutoff. Structures were converged on r²SCAN+rVV10's own forces, to 0.03 eV/Å unless a doubt says otherwise, by our optimiser, in which a learned potential only chooses the next point. Each energy is then a single point with a search for lower electronic states, magnetic ones included. The values in HSE06-D3(BJ), rev-vdW-DF2 and RPBE are such single points on r²SCAN+rVV10's structures, and not those methods' own minima or saddles. RPBE has no dispersion term, so can put a state that dispersion binds, as it does a large adsorbed molecule, far too high.", "search": "Paths were searched with the potential PET-MAD (PET-MAD-S 1.6, learned from r²SCAN without spin), with D3(BJ) added. From 1 choice of reacting atoms it relaxed 80 poses with the bonds half made, tried to climb from 1 of them to saddles, and drove the bonds from 10 other starts, and found 10 paths, repeats included. DFT puts this surface lowest with opposed spins on its two bare atoms, but the potential knows no spin and searched on the closed shell's structure, so a radical's route could have been missed. One of the lowest paths was then tried in DFT. Each saddle has a negative curvature in DFT, and was followed down on both sides. A lower path, or another reaction altogether, may exist. Any barrier between the gas and the path's start wasn't searched for in DFT.", "zero_point_terms": "They are harmonic, from the vibrations of 16 atoms at and around the reacting bonds, with all the others held. Each is for r²SCAN+rVV10's own states, and needn't suit a method whose value is between others."}, "known_errors": ["This sort of step missed our check against measurements. Against the measured activation energy of acetylene's sticking on Si(001), with zero-point terms added and the lowest of our mechanisms, r²SCAN+rVV10 was 0.50 eV too low (311% of its size). On the same structures the error was 0.48 eV (302%) in HSE06-D3(BJ), 0.41 eV (255%) in rev-vdW-DF2, 0.01 eV (6%) in RPBE. An apparent activation energy of sticking is only a rough measure of the saddle's energy from the gas.", "In 94 random steps of this kind, a second search with two to four times the tries found a path more than 0.1 eV lower, or one with no barrier, in 6, where barriers averaged 1.0 eV. Six slower ones hadn't ended, and neither search can find a mechanism that wasn't among its routes.", "On our structures, mostly of non-metals, VASP's single points repeated 133 of r²SCAN+rVV10's barriers to 0.008 eV on average (1% of their mean size), and 159 reaction energies to 0.012 eV (1%). A finer k-mesh moved such values by under 0.01 eV on average (under 1%), and by 0.17 eV at most.", "Energies are electronic ones, extrapolated to no smearing, with no zero-point, thermal or entropy terms and no spin–orbit coupling. They hold for this slab and coverage, and the slab's size wasn't varied for this case."], "reacting_bonds": {"site_and_mechanism": "one C atom bonds to each site", "bonds_to_form": ["C223–C30", "C224–Si50"]}, "outcome": "One saddle was found on the path.", "values": [{"quantity": "barrier", "definition": "The energy of the saddle less that of intermediate 1.", "eV": {"r²SCAN+rVV10": 0.09, "HSE06-D3(BJ)": 0.08, "rev-vdW-DF2": 0.13, "RPBE": 0.38}, "agreement": "The slab's 3 methods with dispersion span 0.05 eV.", "zero_point_term_to_add_eV": {"r²SCAN+rVV10": 0.02}}, {"quantity": "saddle's energy from the gas", "definition": "The energy of the saddle less that of the reactants apart. It's negative where the saddle lies below the gas's level.", "eV": {"r²SCAN+rVV10": -0.16, "HSE06-D3(BJ)": -0.23, "rev-vdW-DF2": -0.11, "RPBE": 0.47}, "agreement": "The slab's 3 methods with dispersion agree on the sign, and span 0.12 eV, or 75% of r²SCAN+rVV10's value. RPBE, without dispersion, has the opposite sign to r²SCAN+rVV10.", "zero_point_term_to_add_eV": {"r²SCAN+rVV10": 0.03}}, {"quantity": "reverse barrier", "definition": "The energy of the saddle less that of the path's end.", "eV": {"r²SCAN+rVV10": 3.66, "HSE06-D3(BJ)": 3.95, "rev-vdW-DF2": 3.68, "RPBE": 3.32}, "agreement": "The slab's 3 methods with dispersion span 0.29 eV, or 8% of r²SCAN+rVV10's value.", "zero_point_term_to_add_eV": {"r²SCAN+rVV10": -0.15}}, {"quantity": "largest rise", "definition": "Each method's own largest rise from one state to a later one, between the reactants and the products, among the states that it calculated. In r²SCAN+rVV10 it's from intermediate 1 to the saddle.", "eV": {"r²SCAN+rVV10": 0.09, "HSE06-D3(BJ)": 0.08, "rev-vdW-DF2": 0.13, "RPBE": 0.47}, "agreement": "The slab's 3 methods with dispersion span 0.05 eV.", "zero_point_term_to_add_eV": {"r²SCAN+rVV10": 0.02}}, {"quantity": "adsorption energy", "definition": "The energy of intermediate 1 less that of the reactants apart. It's negative where the gas binds, before it reacts. Only places near the reacting sites were searched.", "eV": {"r²SCAN+rVV10": -0.24, "HSE06-D3(BJ)": -0.31, "rev-vdW-DF2": -0.24, "RPBE": 0.09}, "agreement": "The slab's 3 methods with dispersion agree on the sign, and span 0.07 eV, or 29% of r²SCAN+rVV10's value. RPBE, without dispersion, has the opposite sign to r²SCAN+rVV10.", "zero_point_term_to_add_eV": {"r²SCAN+rVV10": 0.01}}, {"quantity": "reaction energy", "definition": "The energy of the path's end less that of the reactants apart. It's negative where the step releases energy. The product is the minimum in which this path ends, and may not be the lowest.", "eV": {"r²SCAN+rVV10": -3.82, "HSE06-D3(BJ)": -4.19, "rev-vdW-DF2": -3.79, "RPBE": -2.84}, "agreement": "The slab's 3 methods with dispersion agree on the sign, and span 0.40 eV, or 10% of r²SCAN+rVV10's value. RPBE, without dispersion, has the same sign as r²SCAN+rVV10.", "zero_point_term_to_add_eV": {"r²SCAN+rVV10": 0.18}}], "rate_constants": {"about": "log₁₀ of rates in s⁻¹ over one saddle at one site, by harmonic transition-state theory. Each takes its method's energies, and r²SCAN+rVV10's quantum vibrations of the atoms that the zero-point terms cover, with those under 50 cm⁻¹ raised to that. The spread is that of the methods with dispersion. It isn't the whole error, since tunnelling, other paths, anharmonic motion and the other atoms' entropy are left out. None is given where a barrier is too low for the theory, or from a molecule that the method binds by under 3kT. They haven't been checked against measurements, and aren't rates of growth or etching.", "tables": [{"of": "From the gas over the saddle. It's for a free site and an ideal gas at 1 Torr, and holds while adsorbed molecules mostly desorb again. None is given where they would mostly fill the site.", "rates": [{"celsius": 1100, "log10_per_second": {"r²SCAN+rVV10": 3.3, "HSE06-D3(BJ)": 3.6, "rev-vdW-DF2": 3.1, "RPBE": 1.0}, "spread_in_decades": 0.5}, {"celsius": 1350, "log10_per_second": {"r²SCAN+rVV10": 3.4, "HSE06-D3(BJ)": 3.6, "rev-vdW-DF2": 3.2, "RPBE": 1.4}, "spread_in_decades": 0.4}, {"celsius": 1600, "log10_per_second": {"r²SCAN+rVV10": 3.4, "HSE06-D3(BJ)": 3.6, "rev-vdW-DF2": 3.3, "RPBE": 1.7}, "spread_in_decades": 0.3}]}, {"of": "Backwards from the path's end over the saddle.", "rates": [{"celsius": 1100, "log10_per_second": {"r²SCAN+rVV10": 2.7, "HSE06-D3(BJ)": 1.6, "rev-vdW-DF2": 2.6, "RPBE": 3.9}, "spread_in_decades": 1.1}, {"celsius": 1350, "log10_per_second": {"r²SCAN+rVV10": 4.7, "HSE06-D3(BJ)": 3.9, "rev-vdW-DF2": 4.7, "RPBE": 5.8}, "spread_in_decades": 0.8}, {"celsius": 1600, "log10_per_second": {"r²SCAN+rVV10": 6.3, "HSE06-D3(BJ)": 5.5, "rev-vdW-DF2": 6.2, "RPBE": 7.2}, "spread_in_decades": 0.8}]}]}, "notes": ["Where two minima follow each other on the path, the saddle between them wasn't located. They can differ in conformation or in bonding.", "In the potential, 10 of the 10 paths that were found reached the product with no saddle."], "states": {"about": "All of these are r²SCAN+rVV10's, unless a key names another method. An atom's number is its place in the cell, and a bonded neighbour is any atom within about 1.3 times the sum of the covalent radii, which at a saddle can be a mere contact. Energies count from the surface before the step, with any arriving gas far away. An imaginary wavenumber is from DFT's curvature along a direction that the optimiser's model gave, so its size is a lower limit. Stiff vibrations are the harmonic ones above 1300 cm⁻¹, of the atoms around the reacting bonds alone. Bader's charges are left out where their basins were doubtful, and on a slab with covalent bonds between like atoms, where their signs can mislead. Löwdin's are on another scale, and are too positive by the electrons that their orbitals miss, as their mean shows. Atoms' moments are Hirshfeld's. A slab's gap and edges are those of the whole thin slab at its k-points, surface states and underside included, so they aren't the material's own. Those points omit Γ, so they can overstate even the slab's gap, and serve only to compare states. Where a molecule has no bound empty level, its LUMO is a state of its box. The dipole is the whole cell's, and is positive where its positive end is on top.", "in_order": [{"state": "the surface before the step", "is": "a minimum", "stiff_vibrations_per_cm": [2176, 2184], "bonded_neighbours_Å": {"C30": "Si46 1.84, Si14 1.84, Si15 1.85", "Si50": "C82 1.88, C86 1.88, C85 1.88"}, "loewdin_charges_e": {"C30": -0.8, "Si50": 0.83, "mean of all atoms": 0.04}, "moments_muB": {"cell": 0.0, "C30": 0.57, "Si50": -0.55}, "gap_eV": {"r²SCAN+rVV10": 1.09, "HSE06-D3(BJ)": 1.58}, "band_edges_from_the_vacuum_eV": {"r²SCAN+rVV10": {"highest_filled": -5.36, "lowest_empty": -4.27}, "HSE06-D3(BJ)": {"highest_filled": -5.56, "lowest_empty": -3.98}}, "dipole_e_Å": -2.43}, {"state": "the arriving gas", "is": "a molecule of C₂H₄", "stiff_vibrations_per_cm": [1384, 1472, 1683, 3119, 3139, 3196, 3226], "bonded_neighbours_Å": {"C223": "H225 1.08, H226 1.08, C224 1.32", "C224": "H228 1.08, H227 1.08, C223 1.32"}, "loewdin_charges_e": {"C223": -0.29, "C224": -0.29, "mean of all atoms": 0.04}, "homo_lumo_gap_eV": {"r²SCAN+rVV10": 6.24, "HSE06-D3(BJ)": 7.1}}, {"state": "the path's start", "is": "a minimum", "energy_eV": -0.22, "lengths_Å": {"C223–C30": 3.6, "C224–Si50": 3.92}}, {"state": "intermediate 1", "is": "a minimum", "energy_eV": -0.24, "lengths_Å": {"C223–C30": 3.79, "C224–Si50": 4.1}, "bonded_neighbours_Å": {"C30": "Si46 1.84, Si14 1.85, Si15 1.85", "Si50": "C82 1.88, C86 1.88, C85 1.88", "C223": "H226 1.08, H225 1.09, C224 1.33", "C224": "H228 1.08, H227 1.09, C223 1.33"}, "loewdin_charges_e": {"C30": -0.8, "Si50": 0.83, "C223": -0.28, "C224": -0.29, "mean of all atoms": 0.04}, "moments_muB": {"cell": 0.0, "C30": 0.56, "Si50": -0.53}, "gap_eV": {"r²SCAN+rVV10": 1.05, "HSE06-D3(BJ)": 1.55}, "dipole_e_Å": -2.39}, {"state": "the saddle", "is": "a saddle", "energy_eV": -0.16, "lengths_Å": {"C223–C30": 2.93, "C224–Si50": 3.09}, "imaginary_wavenumber_per_cm": 127, "bonded_neighbours_Å": {"C30": "Si15 1.84, Si14 1.84, Si46 1.85", "Si50": "C85 1.89, C82 1.89, C86 1.89", "C223": "H226 1.08, H225 1.08, C224 1.34", "C224": "H227 1.08, H228 1.08, C223 1.34"}, "loewdin_charges_e": {"C30": -0.78, "Si50": 0.84, "C223": -0.28, "C224": -0.3, "mean of all atoms": 0.04}, "moments_muB": {"cell": 0.0, "C30": 0.56, "Si50": -0.49, "C223": -0.14}, "gap_eV": {"r²SCAN+rVV10": 0.82, "HSE06-D3(BJ)": 1.31}, "dipole_e_Å": -2.38}, {"state": "the path's end", "is": "a minimum", "energy_eV": -3.82, "lengths_Å": {"C223–C30": 1.58, "C224–Si50": 1.91}, "bonded_neighbours_Å": {"C30": "C223 1.58, Si14 1.88, Si46 1.88, Si15 1.91", "Si50": "C82 1.88, C86 1.89, C224 1.91, C85 1.92", "C223": "H225 1.09, H226 1.10, C30 1.58, C224 1.58", "C224": "H228 1.09, H227 1.10, C223 1.58, Si50 1.91"}, "loewdin_charges_e": {"C30": -0.74, "Si50": 1.11, "C223": -0.25, "C224": -0.57, "mean of all atoms": 0.04}, "gap_eV": {"r²SCAN+rVV10": 3.35, "HSE06-D3(BJ)": 3.97}, "dipole_e_Å": -2.3}]}, "structures": {"about": "Positions in Å of the reacting groups and the atoms that hold them, with the vacuum along +z. The slab is periodic in its plane, so two bonded atoms may be printed a cell apart. The minima and saddles are r²SCAN+rVV10's.", "the path's start": "Si14 3.06 8.79 12.76; Si15 6.15 8.79 12.76; C30 4.61 9.52 12.06; Si46 4.61 9.75 10.23; Si50 3.08 12.41 10.19; C82 3.07 10.63 9.60; C85 1.54 13.32 9.60; C86 4.62 13.32 9.60; C223 3.81 11.89 14.64; C224 3.03 12.81 14.10; H225 4.85 11.78 14.36; H226 3.44 11.20 15.40; H227 3.40 13.49 13.34; H228 1.99 12.92 14.38", "the saddle": "Si14 3.07 8.76 12.75; Si15 6.16 8.78 12.76; C30 4.61 9.50 12.07; Si46 4.61 9.75 10.24; Si50 3.07 12.43 10.21; C82 3.07 10.64 9.61; C85 1.53 13.33 9.60; C86 4.62 13.33 9.60; C223 4.11 11.76 13.86; C224 3.41 12.74 13.27; H225 5.20 11.77 13.87; H226 3.64 10.96 14.41; H227 3.90 13.60 12.83; H228 2.33 12.78 13.33", "the path's end": "Si14 3.04 8.75 12.72; Si15 6.08 8.83 12.74; C30 4.52 9.74 12.12; Si46 4.59 9.75 10.24; Si50 3.13 12.38 10.26; C82 3.06 10.63 9.59; C85 1.57 13.30 9.63; C86 4.63 13.32 9.59; C223 4.32 11.15 12.79; C224 3.38 12.25 12.15; H225 5.29 11.61 12.93; H226 3.94 10.99 13.81; H227 3.77 13.21 12.48; H228 2.39 12.20 12.61"}, "run_times": ["relaxations with the learned potential PET-MAD and D3(BJ) (222 atoms): 46 s on 8 vCPUs (AMD EPYC).", "r²SCAN+rVV10 relaxation in our DFT code, with the learned potential PET-MAD choosing the steps, 4 runs (222 to 228 atoms): 60 to 376 s each on 16 vCPUs (AMD EPYC).", "r²SCAN+rVV10 single point in our DFT code, with a search for lower electronic states, 8 runs (222 to 228 atoms): 210 to 505 s each on 16 vCPUs (AMD EPYC, Intel Xeon).", "search for the step's paths with the learned potential PET-MAD and D3(BJ) (228 atoms): 605 s on 16 vCPUs (AMD EPYC).", "r²SCAN+rVV10 relaxation of a molecule in our DFT code, with the learned potential PET-MAD choosing the steps (6 atoms): 15 s on 8 vCPUs (AMD EPYC).", "r²SCAN+rVV10 single point of a molecule in our DFT code, with a search for lower electronic states (6 atoms): 28 s on 8 vCPUs (AMD EPYC).", "r²SCAN+rVV10 search for saddles and their ends in our DFT code, with the learned potential PET-MAD choosing the steps (228 atoms): 3,605 s on 16 vCPUs (AMD EPYC).", "rev-vdW-DF2 single point of a molecule in our DFT code, with a search for lower electronic states (6 atoms): 9 s on 8 vCPUs (AMD EPYC).", "RPBE single point of a molecule in our DFT code, with a search for lower electronic states (6 atoms): 5 s on 8 vCPUs (AMD EPYC).", "HSE06-D3(BJ) single point of a molecule in our DFT code, with a search for lower electronic states (6 atoms): 13 s on 8 vCPUs (AMD EPYC).", "rev-vdW-DF2 single point in our DFT code, with a search for lower electronic states (222 atoms): 191 s on 16 vCPUs (AMD EPYC).", "RPBE single point in our DFT code, with a search for lower electronic states (222 atoms): 183 s on 16 vCPUs (AMD EPYC).", "HSE06-D3(BJ) single point in our DFT code, with a search for lower electronic states (222 atoms): 29 s on one H200.", "rev-vdW-DF2 single points on 3 structures in our DFT code, with a search for lower electronic states (228 atoms): 654 s on 16 vCPUs (AMD EPYC).", "RPBE single points on 3 structures in our DFT code, with a search for lower electronic states (228 atoms): 407 s on 16 vCPUs (AMD EPYC).", "HSE06-D3(BJ) single points on 3 structures in our DFT code, with a search for lower electronic states (228 atoms): 74 s on one H200.", "r²SCAN+rVV10 force constants by finite differences in our DFT code, 4 runs (222 to 228 atoms): 1,751 to 5,830 s each on 16 vCPUs (AMD EPYC).", "r²SCAN+rVV10 force constants by finite differences in our DFT code (6 atoms): 66 s on 8 vCPUs (AMD EPYC)."]}